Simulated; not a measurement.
{"series": "on α-cristobalite SiO₂(101) with 4.9 single silanols per nm²: first SiH₂(NHtBu)₂ binds at O–H and loses NHtBu as tBuNH₂; and in this step the radical OH replaces the grafted group's L, which leaves as a radical", "what_changes": "which ligand L reacts", "about": "These values are gathered from the members' own records, and the series may have further members that aren't given here. A pair of members is compared in the methods that have both. The methods disagree on it if two put it in opposite orders, each by more than any stated margin, and it's otherwise too close to tell if one is within that margin. Signs are counted likewise. A percentage is null where the mean size is within the margin. Agreement between methods doesn't show that they're right.", "quantities": [{"quantity": "the reaction energy, in eV", "methods_and_checks": ["Plane-wave PAW DFT on slabs in the DFT code, with no zero-point terms. A learned potential proposed the structures, r²SCAN+rVV10 converged them, and any other method is a single point on those. This sort of step hasn't been checked against measurements. Where 17 of our saddles' energies from the gas were set against experiments, mostly for small molecules on silicon and metals, r²SCAN+rVV10 was off by 0.38 eV on average (70% of their mean size), and too low in 16. On the same structures the error was 0.30 eV (55%) in rev-vdW-DF2, 0.28 eV (51%) in RPBE. RPBE has no dispersion term, so can put a state that dispersion binds, as it does a large adsorbed molecule, far too high. The methods' agreement is therefore also counted without it. A value “on a cluster” is a hybrid's on the slab, corrected to the named method on a cluster that is cut from it, and so isn't independent of that hybrid's."], "members": [{"member": "H", "note": "Its own record lists a doubt. Its path starts with a bond already parted, so its barrier may be only a later part's.", "r²SCAN+rVV10": -1.94, "HSE06-D3(BJ)": -1.92, "rev-vdW-DF2": -1.89, "RPBE": -1.55, "ωB97M-V": -1.93}, {"member": "NHtBu", "note": "Its radical was aimed by rule.", "r²SCAN+rVV10": -1.15, "HSE06-D3(BJ)": -1.02, "rev-vdW-DF2": -1.17, "RPBE": -1.54, "ωB97M-V": -1.04}], "agreement": {"margin": 0.03, "all methods but RPBE": {"on_each_member's_sign": {"agree": 2, "disagree": 0}, "on_each_pair's_order": {"agree": 1, "disagree": 0}}, "all methods": {"on_each_member's_sign": {"agree": 2, "disagree": 0}, "on_each_pair's_order": {"agree": 0, "disagree": 0, "too_close_to_tell": 1}}, "HSE06-D3(BJ) against r²SCAN+rVV10": {"on_each_member's_sign": {"agree": 2, "disagree": 0}, "on_each_pair's_order": {"agree": 1, "disagree": 0}, "mean_difference": 0.075, "mean_absolute_difference_as_percent_of_the_mean_size": 4.9, "mean_absolute_difference_in_changes_between_members_as_percent_of_their_mean_size": 13.9}, "rev-vdW-DF2 against r²SCAN+rVV10": {"on_each_member's_sign": {"agree": 2, "disagree": 0}, "on_each_pair's_order": {"agree": 1, "disagree": 0}, "mean_difference": 0.015, "mean_absolute_difference_as_percent_of_the_mean_size": 2.3, "mean_absolute_difference_in_changes_between_members_as_percent_of_their_mean_size": 8.9}, "ωB97M-V against r²SCAN+rVV10": {"on_each_member's_sign": {"agree": 2, "disagree": 0}, "on_each_pair's_order": {"agree": 1, "disagree": 0}, "mean_difference": 0.06, "mean_absolute_difference_as_percent_of_the_mean_size": 3.9, "mean_absolute_difference_in_changes_between_members_as_percent_of_their_mean_size": 12.7}, "RPBE against r²SCAN+rVV10": {"on_each_member's_sign": {"agree": 2, "disagree": 0}, "on_each_pair's_order": {"agree": 0, "disagree": 0, "too_close_to_tell": 1}, "mean_difference": 0.0, "mean_absolute_difference_as_percent_of_the_mean_size": 25.2, "mean_absolute_difference_in_changes_between_members_as_percent_of_their_mean_size": 98.7}}}]}